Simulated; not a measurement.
{"material": "amorphous Si₃N₄ on AlGaAs₂", "family": "amorphous insulators on silicon, germanium and other cubic channels", "design": {"channel": "AlGaAs2", "host": "Si", "guest": null, "share": 0.1, "nitrogen": 1}, "what": "one periodic stack of amorphous Si₃N₄ and AlGaAs₂(001), with two interfaces", "formula": "Al24Ga24As40N108Si75", "method": "A stack is periodic, with two abrupt interfaces on AlGaAs₂(001), and has no native oxide, interlayer, hydrogen or fixed charge. Both of the channel's faces end in Al and Ga. The insulator has just enough extra anions to take the electrons of the faces' cut bonds. The channel is an unstrained, ordered cell of eight atoms, and not a random alloy. The insulator was melted and quenched between the faces by the learned potential PET-MAD, with every mass set to 25 u, under restraints that keep the channel whole, its back bonds free of anions, the anions apart and the film unpolarised. Then r²SCAN relaxed it for up to about eight steps at one k-point, with the channel's inner planes held, and lined up the two sides by the potentials at their atoms. The insulator's edges are medians over 4 cells of the glass alone, which PET-MAD quenched and r²SCAN relaxed. They are from PBE0 with 1/ε∞ of exact exchange, in one snapshot of PET-MAD's zero-point and 300 K vibrations. The channel's edges are HSE06's at r²SCAN's lattice, with the valence edge raised as spin–orbit coupling raises r²SCAN's. The code is our DFT code, but for the channel's lattice and spin–orbit shift and the glass's ε∞, which are VASP's.", "check_against_measurements": {"summary": "This method failed its check, against internal photoemission from one group on 12 channels and photoemission from seven groups on silicon. Between channels, a change in the insulator's conduction edge over the channel's valence edge was 0.68 eV off (root mean square), where 0.5 was allowed and predicting no change gives 0.70. A change of insulator was 0.69 eV off for electrons, against 0.64, and 0.87 for holes, against 0.92. Without silica, both were about twice as far off as predicting no change. Against internal photoemission, the conduction edges of insulators other than silica lay 0.5 eV too low on silicon, on average, and 0.5 eV too high on germanium. Barriers for holes were 0.7 eV too high on average, and Al₂O₃'s and HfO₂'s on silicon 0.9 to 2.3 eV too high. Nine of the alloy channels weren't compared, SiGe among them. The channel's gap, which the barrier for electrons subtracts, is unchecked, as are the density, the permittivity and the bonds.", "properties": {}}, "caveats": ["The potential feels no long-range field, and it sets where the ions near the interface end up, and so the interface's dipole. Melting eight pairs again in r²SCAN moved their mean barriers by up to 0.7 eV, and the standard errors leave that out.", "A stack has a gap if r²SCAN gives it over 0.3 eV at its one k-point. The others are averaged in, and the mean is unsound if they are the majority.", "By our own rule, a cell is partly crystallised if its cations' strongest Bragg peak is over half a perfect crystal's. Glassy ones have 0.15 to 0.4 of it, and some lie between.", "The hybrid's gaps of these glasses can miss those of real films by about 2 eV either way. Silica's is 9.9 eV against a measured 8.9 (Afanas'ev and Stesmans, 2000)."], "this_stack": {"electron_barrier_ev": null, "hole_barrier_ev": null, "r2scan_gap_at_one_k_point_ev": 0.055}, "mean_of_all_stacks": {"electron_barrier_ev": null, "hole_barrier_ev": null, "percent_with_a_gap": 30.0}, "partly_crystallised": false, "strongest_bragg_peak_of_the_cations": 0.147, "mean_atom_of_the_channel_faces": {"bonds_to_insulator_anions": 1.938, "bonds_to_insulator_cations": 0.25, "bonds_along_the_face": 0.0, "share_with_under_four_bonds": 0.188}, "largest_force_left_ev_angstrom": 0.074, "quench_ps": 13.8, "structure_from_learned_potential": {"lattice_angstrom": [[11.347, 0.0, 0.0], [0.0, 11.347, 0.0], [0.0, 0.0, 32.37]], "sites_fractional": [["Al", 0.0067, 0.0304, 0.4651], ["Ga", 0.2158, 0.2418, 0.424], ["Al", 0.0318, 0.5286, 0.4416], ["Ga", 0.2371, 0.7384, 0.431], ["Al", 0.4719, 0.9183, 0.4431], ["Ga", 0.7497, 0.235, 0.4287], ["Al", 0.5052, 0.5606, 0.4434], ["Ga", 0.7313, 0.765, 0.4506], ["As", 0.114, 0.3911, 0.3876], ["As", 0.3845, 0.1179, 0.4004], ["As", 0.1044, 0.8808, 0.401], ["As", 0.3801, 0.6336, 0.3876], ["As", 0.6215, 0.3885, 0.3992], ["As", 0.8907, 0.1117, 0.3972], ["As", 0.6222, 0.866, 0.3938], ["As", 0.8752, 0.6388, 0.403], ["Al", 0.997, 0.2487, 0.3498], ["Ga", 0.2395, 0.9887, 0.3545], ["Al", 0.9967, 0.7514, 0.3537], ["Ga", 0.2551, 0.5018, 0.3483], ["Al", 0.5054, 0.2542, 0.3534], ["Ga", 0.7515, 0.0007, 0.3521], ["Al", 0.5037, 0.7525, 0.3469], ["Ga", 0.7551, 0.5065, 0.355], ["As", 0.1246, 0.125, 0.3067], ["As", 0.3754, 0.375, 0.3067], ["As", 0.1246, 0.625, 0.3067], ["As", 0.3754, 0.875, 0.3067], ["As", 0.6246, 0.125, 0.3067], ["As", 0.8754, 0.375, 0.3067], ["As", 0.6246, 0.625, 0.3067], ["As", 0.8754, 0.875, 0.3067], ["Al", 0.0, 0.0, 0.2629], ["Ga", 0.25, 0.25, 0.2629], ["Al", 0.0, 0.5, 0.2629], ["Ga", 0.25, 0.75, 0.2629], ["Al", 0.5, 0.0, 0.2629], ["Ga", 0.75, 0.25, 0.2629], ["Al", 0.5, 0.5, 0.2629], ["Ga", 0.75, 0.75, 0.2629], ["As", 0.1246, 0.375, 0.2191], ["As", 0.3754, 0.125, 0.2191], ["As", 0.1246, 0.875, 0.2191], ["As", 0.3754, 0.625, 0.2191], ["As", 0.6246, 0.375, 0.2191], ["As", 0.8754, 0.125, 0.2191], ["As", 0.6246, 0.875, 0.2191], ["As", 0.8754, 0.625, 0.2191], ["Al", 0.0, 0.25, 0.1753], ["Ga", 0.25, 0.0, 0.1753], ["Al", 0.0, 0.75, 0.1753], ["Ga", 0.25, 0.5, 0.1753], ["Al", 0.5, 0.25, 0.1753], ["Ga", 0.75, 0.0, 0.1753], ["Al", 0.5, 0.75, 0.1753], ["Ga", 0.75, 0.5, 0.1753], ["As", 0.1246, 0.125, 0.1315], ["As", 0.3754, 0.375, 0.1315], ["As", 0.1246, 0.625, 0.1315], ["As", 0.3754, 0.875, 0.1315], ["As", 0.6246, 0.125, 0.1315], ["As", 0.8754, 0.375, 0.1315], ["As", 0.6246, 0.625, 0.1315], ["As", 0.8754, 0.875, 0.1315], ["Al", 0.9969, 0.008, 0.0869], ["Ga", 0.255, 0.2477, 0.0859], ["Al", 0.0024, 0.4988, 0.0912], ["Ga", 0.2599, 0.7479, 0.0852], ["Al", 0.4963, 0.0005, 0.0859], ["Ga", 0.747, 0.2469, 0.0854], ["Al", 0.4995, 0.5022, 0.0855], ["Ga", 0.7462, 0.753, 0.0899], ["As", 0.1328, 0.3916, 0.0476], ["As", 0.3762, 0.1216, 0.0398], ["As", 0.1253, 0.874, 0.0472], ["As", 0.3893, 0.6302, 0.0356], ["As", 0.6176, 0.3732, 0.0414], ["As", 0.8825, 0.1414, 0.0402], ["As", 0.6212, 0.8663, 0.0435], ["As", 0.8723, 0.6206, 0.053], ["Al", 0.9866, 0.3302, 0.9983], ["Ga", 0.1821, 0.0281, 0.9955], ["Al", 0.9898, 0.7414, 0.0089], ["Ga", 0.2726, 0.4845, 0.9964], ["Al", 0.4749, 0.2785, 0.9918], ["Ga", 0.7856, 0.9633, 0.0101], ["Al", 0.5546, 0.718, 0.9884], ["Ga", 0.7543, 0.5062, 0.005], ["Si", 0.9874, 0.8846, 0.9524], ["N", 0.2383, 0.1449, 0.7337], ["Si", 0.9905, 0.9006, 0.6711], ["Si", 0.4401, 0.1448, 0.6299], ["N", 0.8412, 0.1508, 0.919], ["N", 0.5953, 0.1597, 0.6437], ["Si", 0.1961, 0.697, 0.9352], ["N", 0.2964, 0.8977, 0.7203], ["N", 0.9868, 0.1488, 0.5998], ["Si", 0.9999, 0.1444, 0.9318], ["N", 0.0539, 0.1144, 0.8823], ["Si", 0.9161, 0.143, 0.6472], ["N", 0.8333, 0.8844, 0.7516], ["N", 0.3315, 0.6445, 0.5277], ["N", 0.1318, 0.9238, 0.6598], ["N", 0.9153, 0.3449, 0.5441], ["Si", 0.5414, 0.6794, 0.7568], ["N", 0.9697, 0.4135, 0.4759], ["N", 0.7005, 0.4163, 0.5049], ["N", 0.4842, 0.1133, 0.7213], ["N", 0.216, 0.5488, 0.9449], ["Si", 0.3517, 0.0133, 0.5543], ["N", 0.6008, 0.2344, 0.5576], ["Si", 0.7043, 0.3226, 0.734], ["N", 0.0231, 0.4773, 0.8077], ["Si", 0.4911, 0.8885, 0.8075], ["N", 0.8285, 0.5865, 0.5224], ["Si", 0.3123, 0.5971, 0.6394], ["N", 0.6195, 0.5461, 0.8813], ["N", 0.3828, 0.335, 0.7421], ["Si", 0.0389, 0.5596, 0.8517], ["N", 0.4517, 0.1917, 0.8095], ["Si", 0.4407, 0.5792, 0.5592], ["N", 0.8463, 0.3633, 0.752], ["Si", 0.9313, 0.9803, 0.7752], ["Si", 0.0852, 0.8172, 0.8236], ["N", 0.4809, 0.8653, 0.8604], ["N", 0.6307, 0.7525, 0.7234], ["Si", 0.4367, 0.8087, 0.6046], ["N", 0.0296, 0.8598, 0.7769], ["N", 0.2087, 0.0307, 0.5783], ["Si", 0.7568, 0.6503, 0.8095], ["Si", 0.2112, 0.1727, 0.4969], ["Si", 0.8523, 0.439, 0.5092], ["N", 0.2082, 0.3343, 0.6723], ["N", 0.2712, 0.2971, 0.4789], ["Si", 0.6676, 0.6341, 0.9218], ["Si", 0.2259, 0.2584, 0.9483], ["N", 0.8112, 0.5798, 0.6078], ["N", 0.6504, 0.598, 0.9723], ["N", 0.3274, 0.0833, 0.6581], ["Si", 0.2499, 0.2939, 0.7209], ["N", 0.0739, 0.7573, 0.9562], ["N", 0.2804, 0.5221, 0.7869], ["Si", 0.1214, 0.4971, 0.5789], ["Si", 0.1682, 0.4654, 0.9024], ["N", 0.6357, 0.3802, 0.6905], ["N", 0.6162, 0.41, 0.611], ["N", 0.0723, 0.2541, 0.9587], ["N", 0.3642, 0.9719, 0.7962], ["N", 0.2119, 0.3146, 0.8969], ["Si", 0.1248, 0.1865, 0.7675], ["Si", 0.8846, 0.6628, 0.5647], ["N", 0.7895, 0.3969, 0.9094], ["N", 0.3339, 0.0887, 0.5096], ["N", 0.9783, 0.0081, 0.524], ["N", 0.6547, 0.2973, 0.8617], ["N", 0.4855, 0.9988, 0.9306], ["N", 0.1545, 0.6198, 0.4626], ["N", 0.6131, 0.6125, 0.658], ["Si", 0.9193, 0.2847, 0.5909], ["Si", 0.135, 0.4854, 0.77], ["N", 0.503, 0.2684, 0.4843], ["Si", 0.6599, 0.5585, 0.6092], ["Si", 0.8923, 0.4943, 0.9282], ["N", 0.8882, 0.8502, 0.9893], ["N", 0.704, 0.9872, 0.9571], ["Si", 0.6288, 0.0952, 0.6941], ["N", 0.403, 0.2838, 0.6146], ["Si", 0.5363, 0.5038, 0.6858], ["N", 0.0175, 0.3891, 0.6122], ["Si", 0.6858, 0.8884, 0.7398], ["N", 0.1871, 0.5637, 0.8622], ["N", 0.8101, 0.2526, 0.6272], ["N", 0.984, 0.7645, 0.6959], ["N", 0.1345, 0.3374, 0.7526], ["N", 0.6191, 0.6457, 0.4735], ["N", 0.6342, 0.9239, 0.7924], ["N", 0.4345, 0.4268, 0.5468], ["Si", 0.2789, 0.6248, 0.8264], ["N", 0.6514, 0.954, 0.6964], ["N", 0.1143, 0.2161, 0.5339], ["Si", 0.0517, 0.3489, 0.516], ["Si", 0.3392, 0.0509, 0.7103], ["Si", 0.4172, 0.7519, 0.8887], ["N", 0.7281, 0.1752, 0.4831], ["N", 0.3009, 0.7884, 0.9185], ["Si", 0.8796, 0.7463, 0.8804], ["Si", 0.9449, 0.5316, 0.6238], ["N", 0.0107, 0.5174, 0.6718], ["Si", 0.0805, 0.6361, 0.6948], ["Si", 0.6903, 0.0284, 0.4949], ["N", 0.0056, 0.7102, 0.8538], ["Si", 0.447, 0.1295, 0.4757], ["N", 0.5444, 0.0163, 0.4813], ["Si", 0.5303, 0.5679, 0.8394], ["Si", 0.7442, 0.9171, 0.8297], ["N", 0.2183, 0.6783, 0.6723], ["Si", 0.6092, 0.7646, 0.6696], ["N", 0.0389, 0.0225, 0.961], ["Si", 0.1803, 0.187, 0.8667], ["N", 0.9126, 0.9015, 0.9032], ["Si", 0.6741, 0.3037, 0.6437], ["N", 0.3223, 0.8649, 0.6323], ["Si", 0.7193, 0.4387, 0.8652], ["N", 0.8568, 0.64, 0.7691], ["Si", 0.2486, 0.5509, 0.4945], ["Si", 0.3481, 0.0432, 0.9167], ["N", 0.6897, 0.9699, 0.8777], ["Si", 0.0588, 0.3673, 0.6649], ["N", 0.5634, 0.8355, 0.6291], ["Si", 0.5719, 0.8989, 0.8998], ["Si", 0.6414, 0.2772, 0.5074], ["N", 0.2709, 0.1109, 0.9525], ["N", 0.6094, 0.6474, 0.8028], ["N", 0.7753, 0.7708, 0.8431], ["N", 0.4027, 0.6589, 0.6039], ["Si", 0.6134, 0.094, 0.5767], ["Si", 0.6757, 0.5711, 0.5148], ["N", 0.3093, 0.0961, 0.872], ["Si", 0.4786, 0.2225, 0.7567], ["Si", 0.7918, 0.0063, 0.9142], ["Si", 0.8485, 0.9204, 0.5347], ["N", 0.329, 0.3363, 0.9761], ["Si", 0.8875, 0.4858, 0.7826], ["N", 0.8766, 0.9977, 0.8258], ["Si", 0.555, 0.3001, 0.8215], ["Si", 0.934, 0.7619, 0.7478], ["Si", 0.3075, 0.8472, 0.7713], ["N", 0.4954, 0.5495, 0.7362], ["N", 0.0212, 0.6078, 0.5861], ["N", 0.9003, 0.0099, 0.6677], ["Si", 0.9979, 0.984, 0.8597], ["N", 0.1329, 0.1227, 0.4563], ["N", 0.0145, 0.4873, 0.8982], ["N", 0.6082, 0.2899, 0.7716], ["N", 0.2241, 0.7649, 0.8104], ["N", 0.8695, 0.8055, 0.5645], ["N", 0.3981, 0.4875, 0.6636], ["N", 0.4383, 0.7739, 0.7769], ["N", 0.7828, 0.9088, 0.4841], ["N", 0.4061, 0.6372, 0.8557], ["N", 0.5589, 0.758, 0.9243], ["Si", 0.8975, 0.225, 0.7284], ["N", 0.7496, 0.1847, 0.7153], ["Si", 0.4104, 0.4617, 0.7693], ["N", 0.0891, 0.6037, 0.744], ["N", 0.3784, 0.4967, 0.4708], ["N", 0.1562, 0.4602, 0.5298], ["Si", 0.3626, 0.7822, 0.5134], ["Si", 0.5941, 0.0826, 0.9505], ["N", 0.1928, 0.1661, 0.8144], ["Si", 0.314, 0.3839, 0.6384], ["N", 0.9815, 0.1255, 0.7605], ["N", 0.7944, 0.5063, 0.8261], ["N", 0.9795, 0.2469, 0.684], ["N", 0.3539, 0.8269, 0.4655], ["Si", 0.2456, 0.8266, 0.675], ["Si", 0.3354, 0.1028, 0.8192], ["N", 0.7155, 0.0168, 0.5499], ["N", 0.4877, 0.4377, 0.8174], ["Si", 0.2356, 0.9887, 0.6277], ["Si", 0.5113, 0.341, 0.5806], ["Si", 0.7251, 0.2611, 0.9109], ["N", 0.8983, 0.4538, 0.979], ["N", 0.4649, 0.061, 0.5868], ["N", 0.2361, 0.4914, 0.6121], ["Si", 0.3945, 0.3688, 0.495], ["N", 0.4006, 0.8664, 0.5536], ["N", 0.8261, 0.6411, 0.9146], ["Si", 0.0646, 0.0906, 0.559], ["N", 0.5963, 0.602, 0.5607], ["N", 0.605, 0.2271, 0.9482]]}, "structure_after_r2scan": {"lattice_angstrom": [[11.347, 0.0, 0.0], [0.0, 11.347, 0.0], [0.0, 0.0, 32.37]], "sites_fractional": [["Al", 0.9944, 0.0329, 0.4663], ["Ga", 0.2116, 0.2366, 0.4235], ["Al", 0.0261, 0.5253, 0.441], ["Ga", 0.2339, 0.7347, 0.4307], ["Al", 0.4655, 0.9186, 0.4423], ["Ga", 0.7451, 0.2366, 0.4303], ["Al", 0.4999, 0.5568, 0.4436], ["Ga", 0.7238, 0.7652, 0.4521], ["As", 0.1118, 0.3879, 0.3877], ["As", 0.3804, 0.1161, 0.3993], ["As", 0.1066, 0.8801, 0.3993], ["As", 0.3772, 0.6296, 0.3868], ["As", 0.6193, 0.3887, 0.399], ["As", 0.8854, 0.111, 0.3979], ["As", 0.6194, 0.866, 0.3939], ["As", 0.8705, 0.6393, 0.4032], ["Al", 0.9947, 0.2461, 0.3501], ["Ga", 0.2412, 0.9907, 0.354], ["Al", 0.9943, 0.7502, 0.3536], ["Ga", 0.2513, 0.4989, 0.3481], ["Al", 0.5035, 0.2527, 0.3538], ["Ga", 0.749, 0.999, 0.3524], ["Al", 0.5022, 0.7514, 0.3473], ["Ga", 0.7541, 0.5062, 0.3551], ["As", 0.1246, 0.125, 0.3067], ["As", 0.3754, 0.375, 0.3067], ["As", 0.1246, 0.625, 0.3067], ["As", 0.3754, 0.875, 0.3067], ["As", 0.6246, 0.125, 0.3067], ["As", 0.8754, 0.375, 0.3067], ["As", 0.6246, 0.625, 0.3067], ["As", 0.8754, 0.875, 0.3067], ["Al", 0.0, 0.0, 0.2629], ["Ga", 0.25, 0.25, 0.2629], ["Al", 0.0, 0.5, 0.2629], ["Ga", 0.25, 0.75, 0.2629], ["Al", 0.5, 0.0, 0.2629], ["Ga", 0.75, 0.25, 0.2629], ["Al", 0.5, 0.5, 0.2629], ["Ga", 0.75, 0.75, 0.2629], ["As", 0.1246, 0.375, 0.2191], ["As", 0.3754, 0.125, 0.2191], ["As", 0.1246, 0.875, 0.2191], ["As", 0.3754, 0.625, 0.2191], ["As", 0.6246, 0.375, 0.2191], ["As", 0.8754, 0.125, 0.2191], ["As", 0.6246, 0.875, 0.2191], ["As", 0.8754, 0.625, 0.2191], ["Al", 0.0, 0.25, 0.1753], ["Ga", 0.25, 0.0, 0.1753], ["Al", 0.0, 0.75, 0.1753], ["Ga", 0.25, 0.5, 0.1753], ["Al", 0.5, 0.25, 0.1753], ["Ga", 0.75, 0.0, 0.1753], ["Al", 0.5, 0.75, 0.1753], ["Ga", 0.75, 0.5, 0.1753], ["As", 0.1246, 0.125, 0.1315], ["As", 0.3754, 0.375, 0.1315], ["As", 0.1246, 0.625, 0.1315], ["As", 0.3754, 0.875, 0.1315], ["As", 0.6246, 0.125, 0.1315], ["As", 0.8754, 0.375, 0.1315], ["As", 0.6246, 0.625, 0.1315], ["As", 0.8754, 0.875, 0.1315], ["Al", 0.9949, 0.0097, 0.0866], ["Ga", 0.2579, 0.2459, 0.0846], ["Al", 0.0046, 0.496, 0.0909], ["Ga", 0.2597, 0.7469, 0.0853], ["Al", 0.5017, 0.9965, 0.0857], ["Ga", 0.7458, 0.247, 0.0856], ["Al", 0.4982, 0.5022, 0.0848], ["Ga", 0.7483, 0.7499, 0.0902], ["As", 0.1308, 0.3846, 0.046], ["As", 0.3877, 0.1114, 0.0358], ["As", 0.1227, 0.8737, 0.0466], ["As", 0.3826, 0.627, 0.0342], ["As", 0.613, 0.3693, 0.0409], ["As", 0.8763, 0.138, 0.0391], ["As", 0.6173, 0.8558, 0.0438], ["As", 0.8705, 0.615, 0.0525], ["Al", 0.978, 0.3236, 0.9978], ["Ga", 0.1672, 0.0163, 0.9919], ["Al", 0.9838, 0.7389, 0.0086], ["Ga", 0.2666, 0.4776, 0.9948], ["Al", 0.4766, 0.2819, 0.9867], ["Ga", 0.7769, 0.957, 0.01], ["Al", 0.5465, 0.7121, 0.9878], ["Ga", 0.748, 0.5029, 0.0047], ["Si", 0.9743, 0.8777, 0.9515], ["N", 0.2279, 0.1398, 0.7328], ["Si", 0.9795, 0.897, 0.6714], ["Si", 0.429, 0.1419, 0.6296], ["N", 0.8295, 0.1453, 0.9182], ["N", 0.5882, 0.1529, 0.6416], ["Si", 0.1867, 0.6912, 0.9357], ["N", 0.2842, 0.8925, 0.7199], ["N", 0.9775, 0.1471, 0.5989], ["Si", 0.9873, 0.1395, 0.9309], ["N", 0.0414, 0.1079, 0.8813], ["Si", 0.9071, 0.1395, 0.6466], ["N", 0.8239, 0.8802, 0.7496], ["N", 0.3271, 0.641, 0.5259], ["N", 0.12, 0.9189, 0.6585], ["N", 0.9076, 0.3419, 0.5433], ["Si", 0.5311, 0.6742, 0.7573], ["N", 0.9611, 0.4109, 0.475], ["N", 0.6934, 0.415, 0.504], ["N", 0.4762, 0.1067, 0.7195], ["N", 0.2062, 0.5428, 0.9437], ["Si", 0.3429, 0.0103, 0.5545], ["N", 0.5924, 0.2321, 0.5576], ["Si", 0.6939, 0.3162, 0.7333], ["N", 0.0115, 0.4715, 0.8067], ["Si", 0.4804, 0.8828, 0.8077], ["N", 0.8217, 0.5856, 0.5219], ["Si", 0.3036, 0.5941, 0.6389], ["N", 0.6089, 0.5392, 0.8808], ["N", 0.3748, 0.3294, 0.74], ["Si", 0.0279, 0.5527, 0.8512], ["N", 0.4409, 0.1851, 0.8081], ["Si", 0.4329, 0.577, 0.5593], ["N", 0.8361, 0.357, 0.7505], ["Si", 0.9204, 0.9739, 0.7751], ["Si", 0.0741, 0.8101, 0.8239], ["N", 0.4709, 0.8601, 0.8603], ["N", 0.6196, 0.7483, 0.7241], ["Si", 0.4253, 0.8068, 0.6043], ["N", 0.0184, 0.853, 0.7769], ["N", 0.1994, 0.0282, 0.5778], ["Si", 0.7453, 0.6438, 0.8096], ["Si", 0.2044, 0.1685, 0.4965], ["Si", 0.8447, 0.4379, 0.5092], ["N", 0.199, 0.3305, 0.6717], ["N", 0.2656, 0.2916, 0.478], ["Si", 0.6573, 0.6269, 0.9213], ["Si", 0.2165, 0.2528, 0.9478], ["N", 0.8033, 0.5772, 0.6071], ["N", 0.6413, 0.5919, 0.9717], ["N", 0.3172, 0.0798, 0.6576], ["Si", 0.2402, 0.2888, 0.7205], ["N", 0.064, 0.7526, 0.9555], ["N", 0.271, 0.5178, 0.7854], ["Si", 0.1135, 0.4929, 0.5788], ["Si", 0.1573, 0.4592, 0.9017], ["N", 0.6273, 0.3776, 0.6898], ["N", 0.6094, 0.4086, 0.6105], ["N", 0.0623, 0.2481, 0.9577], ["N", 0.354, 0.9669, 0.7954], ["N", 0.2013, 0.3077, 0.8961], ["Si", 0.1148, 0.1808, 0.7674], ["Si", 0.8772, 0.6609, 0.5651], ["N", 0.7787, 0.3897, 0.909], ["N", 0.3265, 0.0842, 0.5091], ["N", 0.9688, 0.0072, 0.5238], ["N", 0.6442, 0.2905, 0.8609], ["N", 0.475, 0.9959, 0.93], ["N", 0.1503, 0.6157, 0.4607], ["N", 0.6031, 0.6159, 0.6575], ["Si", 0.9112, 0.2833, 0.5905], ["Si", 0.1247, 0.4807, 0.77], ["N", 0.4971, 0.2672, 0.4838], ["Si", 0.6512, 0.5585, 0.6099], ["Si", 0.8818, 0.487, 0.9277], ["N", 0.877, 0.8425, 0.9884], ["N", 0.6892, 0.9844, 0.9583], ["Si", 0.6202, 0.0866, 0.6929], ["N", 0.3948, 0.2815, 0.6142], ["Si", 0.529, 0.504, 0.6856], ["N", 0.0109, 0.386, 0.6115], ["Si", 0.6755, 0.8826, 0.7407], ["N", 0.1765, 0.5533, 0.8604], ["N", 0.8009, 0.2498, 0.6259], ["N", 0.9743, 0.7597, 0.6954], ["N", 0.1249, 0.332, 0.7518], ["N", 0.6134, 0.6431, 0.4728], ["N", 0.624, 0.919, 0.7922], ["N", 0.4283, 0.4247, 0.5461], ["Si", 0.2685, 0.6187, 0.826], ["N", 0.642, 0.9423, 0.6944], ["N", 0.1049, 0.2123, 0.5323], ["Si", 0.0434, 0.3465, 0.5156], ["Si", 0.3288, 0.0454, 0.7101], ["Si", 0.4081, 0.7456, 0.8887], ["N", 0.7212, 0.1741, 0.4835], ["N", 0.2894, 0.7806, 0.9173], ["Si", 0.8684, 0.7397, 0.8802], ["Si", 0.9371, 0.5286, 0.6236], ["N", 0.0019, 0.5134, 0.6712], ["Si", 0.0706, 0.6324, 0.6948], ["Si", 0.6827, 0.0278, 0.4959], ["N", 0.9947, 0.7034, 0.8533], ["Si", 0.4418, 0.1285, 0.4775], ["N", 0.5392, 0.0154, 0.4797], ["Si", 0.5191, 0.5609, 0.8393], ["Si", 0.7326, 0.9115, 0.8307], ["N", 0.2073, 0.6745, 0.671], ["Si", 0.6013, 0.7731, 0.6708], ["N", 0.0261, 0.0153, 0.9588], ["Si", 0.1685, 0.18, 0.8665], ["N", 0.8991, 0.895, 0.9025], ["Si", 0.6668, 0.302, 0.6438], ["N", 0.3111, 0.8622, 0.6317], ["Si", 0.7085, 0.4316, 0.865], ["N", 0.8446, 0.6337, 0.7686], ["Si", 0.2422, 0.5472, 0.494], ["Si", 0.339, 0.0396, 0.9166], ["N", 0.6787, 0.9647, 0.8778], ["Si", 0.0494, 0.3634, 0.665], ["N", 0.5539, 0.8338, 0.6275], ["Si", 0.5603, 0.897, 0.9004], ["Si", 0.6344, 0.2759, 0.5083], ["N", 0.2572, 0.1039, 0.952], ["N", 0.5982, 0.641, 0.8028], ["N", 0.7658, 0.7648, 0.8424], ["N", 0.3915, 0.658, 0.6029], ["Si", 0.6058, 0.0933, 0.5791], ["Si", 0.6688, 0.5698, 0.5152], ["N", 0.2984, 0.0901, 0.8716], ["Si", 0.4685, 0.2157, 0.7557], ["Si", 0.7762, 0.0023, 0.9156], ["Si", 0.8394, 0.9198, 0.5358], ["N", 0.3252, 0.3302, 0.9734], ["Si", 0.8759, 0.4796, 0.7824], ["N", 0.865, 0.9912, 0.8251], ["Si", 0.5445, 0.2937, 0.8208], ["Si", 0.9238, 0.755, 0.7478], ["Si", 0.2963, 0.8412, 0.7715], ["N", 0.4857, 0.5453, 0.7356], ["N", 0.013, 0.6035, 0.585], ["N", 0.8882, 0.0049, 0.6652], ["Si", 0.9836, 0.977, 0.8603], ["N", 0.126, 0.1171, 0.4552], ["N", 0.0035, 0.4801, 0.8972], ["N", 0.598, 0.2828, 0.7706], ["N", 0.2122, 0.7582, 0.8096], ["N", 0.8624, 0.8035, 0.5642], ["N", 0.3924, 0.4859, 0.662], ["N", 0.4275, 0.7693, 0.7764], ["N", 0.7756, 0.9089, 0.4843], ["N", 0.3957, 0.6319, 0.8549], ["N", 0.5476, 0.7521, 0.9238], ["Si", 0.8883, 0.2193, 0.728], ["N", 0.7391, 0.1784, 0.7134], ["Si", 0.4007, 0.4558, 0.7684], ["N", 0.0789, 0.5991, 0.7437], ["N", 0.3702, 0.4911, 0.4689], ["N", 0.1481, 0.4578, 0.5288], ["Si", 0.3566, 0.7797, 0.5127], ["Si", 0.5736, 0.0778, 0.9582], ["N", 0.1822, 0.1592, 0.814], ["Si", 0.3061, 0.3814, 0.6387], ["N", 0.9721, 0.1184, 0.759], ["N", 0.7818, 0.4987, 0.8251], ["N", 0.9688, 0.2426, 0.683], ["N", 0.3504, 0.8232, 0.4642], ["Si", 0.2341, 0.8225, 0.6747], ["Si", 0.325, 0.0966, 0.8192], ["N", 0.7067, 0.0155, 0.5503], ["N", 0.4781, 0.4316, 0.816], ["Si", 0.2248, 0.9861, 0.6277], ["Si", 0.5039, 0.3394, 0.5809], ["Si", 0.7124, 0.2542, 0.9111], ["N", 0.8903, 0.4472, 0.9782], ["N", 0.4556, 0.0597, 0.5861], ["N", 0.2298, 0.4877, 0.6109], ["Si", 0.3872, 0.3658, 0.4952], ["N", 0.3909, 0.8638, 0.5529], ["N", 0.8148, 0.6326, 0.9132], ["Si", 0.0564, 0.0883, 0.559], ["N", 0.5881, 0.6002, 0.5606], ["N", 0.5946, 0.2215, 0.947]]}, "definitions": "The barrier for holes is the channel's valence edge less the insulator's, and that for electrons is the insulator's conduction edge less the channel's. By our own rule, the glass's valence edge passes over one filled level for every 20 anions, which in oxides usually puts it 0.2 to 0.7 eV under the highest, and with nitrogen can put it further. Its conduction edge passes over up to as many empty levels that are spread over fewer than ten atoms.", "notes_on_the_results": {"why_null": "Most of this design's stacks have no gap, so charge can cross their interfaces and pin the line-up. The mean barriers are left null, as are those of each stack with no gap."}, "run_times": ["r²SCAN and HSE06 on the channel's crystal in our DFT code (8 atoms): 41 s on 16 vCPUs (AMD EPYC).", "melt, quench and vibrations of the glass with PET-MAD, 6 runs (133 atoms): 1,193 to 2,616 s each on 4 vCPUs (AMD EPYC, Intel Xeon).", "r²SCAN relaxation of the glass in our DFT code, 4 runs (133 atoms): 79 to 290 s each on 16 vCPUs (AMD EPYC, Intel Xeon).", "levels of the glass in our DFT code, once with HSE06 and twice with dielectric-dependent PBE0, 4 runs (133 atoms): 159 to 554 s each on 16 vCPUs (AMD EPYC).", "r²SCAN relaxation of the glass in our DFT code, with no result, 2 runs: 426 to 489 s each on 16 vCPUs (AMD EPYC, Intel Xeon).", "melt and quench of the insulator on the channel with PET-MAD, 10 runs (271 atoms): 537 to 2,436 s each on 16 vCPUs (AMD EPYC, Intel Xeon).", "r²SCAN relaxation of the stack in our DFT code, 10 runs (271 atoms): 208 to 810 s each on 16 vCPUs (Intel Xeon)."]}